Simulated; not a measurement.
{"formula": "CuCrHfS4", "space_group": "Imma", "property": "magnetocrystalline anisotropy and orbital moments", "method": {"name": "r²SCAN with spin–orbit coupling, in the projected form, by second variation, without the spins' canting", "program": "dft", "known_error": "On insulators with first-row d³ or high-spin d⁵ ions in our tests, it missed the measured anisotropy by up to 0.35 meV per magnetic atom. On eight of those in the DFT code, second variation missed by up to 0.13 meV, which was half of that crystal's measured value, and gave the wrong sign for one with a tiny anisotropy. r²SCAN has no unique form for spins that can tilt. On 60 random magnets with small cells, in the DFT code but with older PAW data and coarser k-meshes, the spin–orbit part in its multicollinear form, which we trust less, differed from the projected form's by a median of 21%, and had the other sign for 6."}, "notes": ["The anisotropy is for 0 K, and includes the dipolar energy. We haven't tested the orbital moments against measurements.", "An element's sites are numbered as they come in the structure.", "The remaining notes are on the crystal's structure and ground state.", "r²SCAN can choose the wrong magnetic order, or give one to a crystal that really has none."], "caution": "Some of these results are doubtful; see the notes after them.", "structure": {"cell": {"a": 7.211, "b": 7.183, "c": 10.086}, "sites": [["Cu", "4e", 0, 0.25, 0.6201], ["Cr", "4a", 0, 0, 0], ["Hf", "4c", 0.25, 0.25, 0.25], ["S", "8h", 0, 0.0028, 0.2425], ["S", "8i", 0.2301, 0.25, 0.9995]], "relaxed_in": "r²SCAN", "starting_structure": "a calculated one from the Materials Project"}, "values": {"anisotropy_constant_MJ_per_m3": 0.042, "anisotropy_energy_meV_per_magnetic_atom": 0.034, "easy_axis": "b", "hard_axis": "c", "direction_is_clear_of_the_known_error": false, "orbital_moments_μB": {"spins along b": {"Cr": -0.017}, "spins along a": {"Cr": -0.018}}}, "ground_state": {"method": "r²SCAN", "program": "dft", "energy_above_hull_meV_per_atom": 0, "magnetic_order": "antiferromagnetic"}, "notes_on_the_results": {"notes": ["In the calculated order, spins are parallel out to 3.59 Å, and opposed in all of the Cr–Cr pairs at 6.20 Å and in all at 7.16 Å. The real crystal's pattern can be another.", "Spin–orbit coupling is added to the collinear state by second variation. In r²SCAN the spin moments within atomic spheres are Cr ±2.75, S2 ±0.04 μB. Without spin–orbit coupling, and on a rough k-mesh, the gap is about 0.5 eV.", "The easiest direction comes out as b. Spins along a cost 0.0341 meV per magnetic atom more, and along c, the hardest, 0.0513. The barrier between the first two is K = 0.042 MJ/m³. K is less than semilocal functionals usually miss by in an insulator, so which direction is easier isn't settled.", "In meV per magnetic atom, the energy along a less that along b is made of +0.0038 from spin–orbit coupling in second variation and +0.0303 from the dipolar fields between the atoms (without a sample's shape). Half the change in each element's spin–orbit energy is Cu +0.0072, Cr +0.0177, Hf −0.0179, S −0.0031. That splits what two elements cause together equally between them, and would add up to the first part if second order were exact.", "Orbital moments are means over a site's atoms, projected on orthogonalised (Löwdin) atomic orbitals, in second variation, and positive where parallel to the atom's spin.", "The elements' parts nearly cancel, so second variation may be far off a self-consistent result.", "The dipolar part is summed over the spin density of the run without spin–orbit coupling. It leaves out each atom's field on itself, taking an atom to be all the points that lie nearest to it. With touching spheres as the atoms, it would be +0.0291 meV per magnetic atom, in place of +0.0303.", "In its projected form, r²SCAN sees the spin density only along the direction that is being tested, so a tilt of the spins away from that direction has no exchange field. Symmetry lets the spins cant when they lie along some of these directions. The projected form leaves out the energy of that canting, which can exceed the whole anisotropy, and reverse its sign. Second variation in the multicollinear form, which includes canting but can also give an ion a false anisotropy, above all one of spin ½, would make the whole energy along a less that along b +0.0308 meV per magnetic atom, in place of +0.0341.", "The finest k-mesh has 256 points, with a smearing of 0.05 eV. The directions are compared by their free energies at that smearing. The PAW data and the cutoff, of 528 eV, are the defaults of the DFT code.", "The remaining notes are on the crystal's structure and ground state.", "Without a U, the gap in r²SCAN of a compound with moments on an open d shell can be several times too narrow."]}, "run_times": {"this_property": ["r²SCAN single point (28 atoms, 32 k-points, spin-polarised): 36 s on 8 vCPUs (Intel Xeon).", "NumPy and SciPy, dipolar sum over the spin density: 24 s on 8 vCPUs (Intel Xeon).", "r²SCAN single point with force-theorem magnetic anisotropy, continued from the converged state, 3 runs (28 atoms, 32 k-points, spin-polarised): from 90 s to 4.8 min (256-point k-mesh for the non-self-consistent bands) on 8 vCPUs (Intel Xeon), summing to 10 min.", "Together these used 90 vCPU-minutes."]}}